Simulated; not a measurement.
{"formula": "CaPd2P2", "space_group": "P4/mmm", "property": "orbital make-up of the electronic states", "method": {"name": "r²SCAN, with Löwdin's projections of the states", "program": "our DFT code", "known_error": "In our tests on 61 crystals, our DFT code and VASP agreed within 0.05 eV on a centre and 1 point on a share nine times in ten, but another choice of orbitals often changes a share by 10 to 60% of itself, and typically moves a centre by 0.1 eV, or by 0.3 for an early metal's d and 0.7 for a metal's p."}, "notes": ["Our DFT code projects the states on free atoms' orbitals, made orthogonal by Löwdin's method, and our own script averages over energy, so counts and shares are approximate.", "A shell's centre is the mean energy of the middle 80% of its filled states, over all its element's atoms, and its marks are the means around their 10% and 90% points. Its count includes its share of the bonds, so a formally empty shell has one too.", "Energies are from the Fermi level, and states are counted down to −12 eV, or −17 for P 3p. A shell may have gaps between its marks, so its centre is a mean and needn't be a level. Weight in a distant band can pull a mark far out, and the centre too.", "Densities of states are of both spins, and are converged to about 5%, except beside narrow peaks and in dips. Those at the Fermi level are averaged over about 0.1 eV, so beside a steep edge they take in its tail.", "The rest of the states lies in shells that aren't named, such as most elements' outer s, or in no orbital, as between the atoms. Most metals' empty p shells aren't projected on, so their neighbours' counts and shares take in part of that weight.", "The empty d shell of Ca is projected on for the shares, and not for the counts.", "The d shell of Ca is wide enough to take in part of the neighbours' states, so its weight at the Fermi level can be too high."], "caution": "The crystal's structure or ground state is in some doubt; see the notes after the results.", "structure": {"cell": {"a": 4.103, "c": 5.009}, "sites": [["Ca", "1a", 0, 0, 0], ["Pd", "2e", 0, 0.5, 0.5], ["P", "2h", 0.5, 0.5, 0.2198]], "relaxed_in": "r²SCAN", "starting_structure": "a calculated one from the Alexandria database"}, "values": {"filled_shells": {"Pd 4d": {"electrons_per_atom": 9.3, "centre_eV": -3.62, "lower_mark_eV": -5.7, "upper_mark_eV": -1.7}, "P 3p": {"electrons_per_atom": 3.8, "centre_eV": -4.76, "lower_mark_eV": -8.4, "upper_mark_eV": -1.3}}, "states_at_the_fermi_level_per_eV_per_atom": 0.32, "mean_states_per_eV_per_atom_in_ranges_from_the_fermi_level": {"−1.5 to 0 eV": 0.39, "−0.3 to 0 eV": 0.26, "0 to 0.3 eV": 0.34, "0 to 1.5 eV": 0.29}, "shares_at_the_fermi_level_percent": {"P 3p": 33, "Pd 4d": 32, "Ca 3d": 12, "the rest": 23}, "states_at_the_fermi_level_per_eV_per_atom_of_its_element": {"Ca 3d": 0.19, "Pd 4d": 0.26, "P 3p": 0.26}}, "ground_state": {"method": "r²SCAN", "program": "our DFT code", "energy_above_hull_meV_per_atom": 39, "magnetic_order": "none"}, "notes_on_the_results": {"notes": ["Within 1.5 eV of the Fermi level the density of states, per eV and atom and averaged over about 0.1 eV, is highest (0.60) at −0.45 eV. It stays above half of that from −0.83 to −0.28 eV. Within 1.5 eV of the Fermi level it is lowest (0.24) at +1.35 eV.", "The remaining notes are on the crystal's structure and ground state.", "The crystal lies 39 meV per atom above another structure of this formula, one from the Materials Project in space group I4/mmm."]}, "run_times": {"this_property": ["Our DFT code, r²SCAN single point with density of states, 2 runs (5 atoms, 567 k-points, 3,328-point k-mesh for the density of states): 21 s each on 4 vCPUs (AMD EPYC).", "Of these, the runs added for the analysis of the shells (methods run: r²SCAN) used 84 vCPU-seconds.", "Of these, the runs added for the analysis of the Fermi level (methods run: r²SCAN) used 84 vCPU-seconds.", "A calculation may also rest on runs that weren't added for it."]}}